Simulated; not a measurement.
{"formula": "NbRuPd2", "space_group": "Pmma", "property": "plasma frequency and Fermi velocity", "method": {"name": "r²SCAN", "program": "The DFT code and BoltzTraP2 26.3.1", "known_error": "In our tests on 28 metals, its plasma frequencies missed the measured ones by 13% in the median and were mostly too high, most of all in the magnets Fe and FeSn, at 1.7 and 2.6 times the measured."}, "notes": ["BoltzTraP2 interpolated the bands from 729 irreducible k-points. The sums over the Fermi surface are at 300 K, without spin–orbit coupling. The plasma frequency is Drude's, unscreened. All electrons are taken to have one mean free path λ, which isn't calculated. Correlations that make electrons heavier are left out."], "structure": {"cell": {"a": 3.907, "b": 3.774, "c": 8.217}, "sites": [["Nb", "2e", 0.25, 0, 0.1386], ["Ru", "2f", 0.25, 0.5, 0.8731], ["Pd", "2e", 0.25, 0, 0.6319], ["Pd", "2f", 0.25, 0.5, 0.3742]], "relaxed_in": "r²SCAN", "starting_structure": "a calculated one from the Alexandria database"}, "values": {"plasma_frequency_eV": 4.28, "rms_fermi_velocity_1e5_m_per_s": 4.13, "resistivity_times_mean_free_path_1e-16_ohm_m2": 12.6, "lowest_plasma_frequency_eV": 3.24, "highest_plasma_frequency_eV": 4.8, "resistivity_times_mean_free_path_along_best_axis_1e-16_ohm_m2": 9.58, "resistivity_times_mean_free_path_along_worst_axis_1e-16_ohm_m2": 21.1}, "ground_state": {"method": "r²SCAN", "program": "dft", "energy_above_hull_meV_per_atom": 76, "magnetic_order": "none"}, "notes_on_the_results": {"notes": ["The plasma frequency is 4.80 eV along b, 4.63 along a and 3.24 along c, with a root mean square of 4.28. On their own k-mesh, these sums have 0.62 states per eV and atom at the Fermi level.", "The resistivity times λ is 9.58 × 10⁻¹⁶ Ω m² along b, 11.5 along a and 21.1 along c, with a harmonic mean of 12.6."]}, "run_times": {"this_property": ["r²SCAN single point with band energies (8 atoms, 360 k-points, bands at 115 k-points): 34 s on 4 vCPUs (Intel Xeon).", "r²SCAN single point with band energies, 4 runs (8 atoms, 360 k-points): from 8 s (bands at 294 k-points) to 29 s (bands at 320 k-points) on 16 vCPUs (Intel Xeon), summing to 76 s.", "BoltzTraP2, band interpolation and Boltzmann transport, 3 runs (8 atoms): from 5 s (8 bands, 115 irreducible k-points) to 8 s (9 bands, 294 irreducible k-points) on 4 vCPUs (AMD EPYC), summing to 20 s.", "Together these used 24 vCPU-minutes."]}}